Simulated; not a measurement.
{"formula": "SrCu2Ga", "space_group": "R-3m", "property": "optical response and colour of a metal", "method": {"name": "r²SCAN", "program": "dft", "known_error": "In our tests on 21 metals, its reflectance near 633 nm missed the measured one by 4 percentage points in the median, but by 19 to 28 in copper, TiN and AuAl₂, and in an earlier test by 38 in VN."}, "notes": ["The spectrum is that of independent particles, without local fields or spin–orbit coupling. The free electrons' damping isn't calculated, but taken as 0.1 eV. The transitions between bands are smeared by 0.1 eV, and their lifetimes, which would smooth peaks and dips, are left out.", "A reflectance is a flat surface's at normal incidence, and the colour is that of its mirror reflection in daylight. They and ε are means over polarisations. The film is free-standing and has that mean ε, and the sunlight is AM1.5G. The sphere is far smaller than the wavelength, and a value for a range is a mean over photon energy.", "r²SCAN puts the filled d bands of Cu too high, so any transitions from them begin too low, in a true metal by some tenths of an eV.", "The lowest plasmon is taken as the first energy at which ε₁ rises through zero with an ε₂ under 2, or under 5 if that zero is sharp. The strongest peak of energy loss can lie far higher."], "values": {"unscreened_plasma_energy_of_free_electrons_eV": 5.87, "least_unscreened_plasma_energy_over_polarisations_eV": 2.47, "polarisation_of_plasmon_and_onset": "across c", "lowest_plasmon_eV": 3.21, "interband_onset_eV": null, "width_of_clear_window_above_plasmon_eV": 0.0, "reflectance_percent": {"450 nm": 51, "550 nm": 56, "633 nm": 72, "650 nm": 73}, "permittivity_at_633_nm": {"ε1": -9.1, "ε2": 6.2}, "interband_ε2": {"0.5 eV": 19, "0.75 eV": 13, "1 eV": 15, "1.25 eV": 17, "1.5 eV": 15, "2 eV": 5.4, "3 eV": 3.8, "5 eV": 4.5}, "plasmonic_quality_−ε1/ε2_at_633_nm": 1.5, "colour_CIELAB": {"L*": 81, "a*": 8, "b*": 8, "C*": 12}, "sunlight_absorbed_by_an_opaque_piece_percent": 33, "daylight_through_a_10_nm_film_percent": 53, "width_of_hyperbolic_range_eV": 0.47, "absorption_of_a_small_sphere_in_water_um2_per_um3": {"400 to 700 nm": 41, "700 to 1350 nm": 3.5}, "mean_interband_ε2_from_800_to_2500_nm": 15}, "structure": {"cell": {"a": 4.239, "c": 15.982}, "sites": [["Sr", "3a", 0, 0, 0], ["Cu", "6c", 0, 0, 0.1882], ["Ga", "3b", 0, 0, 0.5]], "relaxed_in": "r²SCAN", "starting_structure": "a measured one from the Crystallography Open Database"}, "ground_state": {"method": "r²SCAN", "program": "dft", "energy_above_hull_meV_per_atom": 0, "magnetic_order": "none"}, "notes_on_the_results": {"notes": ["The free electrons' plasma energy is 5.87 eV (7.0 across c and 2.5 along c). The plasmon is given for light polarised across c, where the crystal conducts best. With the transitions between bands, the lowest plasmon lies at 3.21 eV, where that polarisation's ε₁ rises through zero and ε₂, with the free electrons' part, is 2.6. With such a loss a zero counts only if its width is under a fifth of its energy, and this one's is 0.42 eV. By axis, the lowest plasmons are: 3.21 eV across c and none under 8 eV (a zero at 0.60 eV is too damped) along c.", "Up to 8 eV, the mean ε₂ of the transitions between bands has local peaks of 20 at 1.4 eV and 8.9 at 4.2 eV. For light polarised across c, the ε₂ of the transitions between bands is already over 1 at 0.3 eV, the lowest energy that is looked at, so no onset is given. It is over 1 at the plasmon, so no clear window, in which it would stay under 1, opens there.", "At 633 nm, by axis, ε is −12 + 4.8i across c and −3.6 + 9.2i along c. Depending on the polarisation, it reflects 82% across c and 51% along c, a contrast of 31 points.", "Between 0.5 and 5 eV, a small sphere of it in water absorbs with its most prominent peak at 2.95 eV, where its cross-section for each volume is 78 μm² per μm³ and ε is −2.7 + 3.0i for the polarisation that absorbs most. By 5 eV that cross-section has risen further, to 113. The sphere's plasmon needs ε₁ near −3.5 and a small ε₂.", "From 0.76 eV to 1.23 eV the crystal is hyperbolic: ε₁ is negative for one polarisation and positive for another, and in both larger in size than ε₂. The loss matters least at 1.08 eV, where ε is −43 + 18i across c and 20 + 12i along c. Its lower end is set by the positive ε₁, where ε is 8.0 + 8.2i along c. Its upper end is set by the positive ε₁, where ε is 26 + 28i along c."]}, "run_times": {"this_property": ["r²SCAN single point with independent-particle optics (4 atoms, 700 k-points, 30 empty bands): 10 min on 4 vCPUs (AMD EPYC)."]}}